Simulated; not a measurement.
{"formula": "Mn5Fe5Si2C2", "space_group": "Cmcm", "property": "electric field gradients and quadrupole couplings", "method": {"name": "r²SCAN", "program": "dft", "known_error": "In our tests on 74 crystals, none a known magnet or with a U, 83 quadrupole couplings lay typically 10% from the measured ones, but small ones can be far off, and in four salts with nearly degenerate d orbitals Fe's Mössbauer splittings were mostly 1.6 to 3 times too large."}, "notes": ["The gradients are for atoms at rest. Vzz is the tensor's principal value of largest size. A coupling is the size of eQVzz/h, for the isotope's tabulated quadrupole moment Q (Stone, IAEA, INDC(NDS)-0833, 2021). A site's number counts its element's sites in the structure's order.", "The gradients are those of the magnetic state, whose order, uneven filling of the orbitals or slight distortion can give a site a gradient or an asymmetry that the structure's symmetry forbids. Where it makes a site's atoms differ, the largest is given. An NQR line leaves out the hyperfine field of that order, which would split it.", "The remaining notes are on the crystal's structure and ground state.", "r²SCAN puts the magnetic metals Cr, Fe and Co too low in energy beside many of their compounds, so one that has been made can seem unstable, most of all where that element is among its competing phases.", "r²SCAN can give a metal moments that are too large, or that the real one lacks, and can choose the wrong order.", "r²SCAN's large moments on Mn made several metals' volumes over 5% too large in our tests."], "caution": "Some of these results are doubtful; see the notes after them.", "values": {"sites": {"Mn1": {"Vzz_1e21_V_per_m2": 2.26, "asymmetry": 0.74, "Vzz_axis": "along c", "isotope": "55Mn", "quadrupole_coupling_size_MHz": 18.1, "highest_NQR_line_MHz": 4.99}, "Mn2": {"Vzz_1e21_V_per_m2": -2.68, "asymmetry": 0.66, "Vzz_axis": "at 32° to its shortest bond (to C)", "isotope": "55Mn", "quadrupole_coupling_size_MHz": 21.4, "highest_NQR_line_MHz": 5.98}, "Fe1": {"Vzz_1e21_V_per_m2": 1.44, "asymmetry": 0.09}, "Fe2": {"Vzz_1e21_V_per_m2": -1.6, "asymmetry": 0.44}, "Fe3": {"Vzz_1e21_V_per_m2": 3.95, "asymmetry": 0.94}, "Si": {"Vzz_1e21_V_per_m2": 2.5, "asymmetry": 0.61}, "C": {"Vzz_1e21_V_per_m2": 0.53, "asymmetry": 0.82}}}, "structure": {"cell": {"a": 10.175, "b": 8.12, "c": 7.446}, "sites": [["Mn", "4c", 0, 0.0368, 0.25], ["Mn", "16h", 0.1485, 0.1617, 0.5593], ["Fe", "4c", 0, 0.6504, 0.25], ["Fe", "8e", 0.3757, 0, 0], ["Fe", "8g", 0.1202, 0.3217, 0.25], ["Si", "8g", 0.2453, 0.5894, 0.25], ["C", "8f", 0, 0.312, 0.0332]], "relaxed_in": "r²SCAN", "starting_structure": "a calculated one from the Materials Project"}, "ground_state": {"method": "r²SCAN", "program": "dft", "energy_above_hull_meV_per_atom": 38, "magnetic_order": "ferrimagnetic"}, "notes_on_the_results": {"notes": ["By Löwdin's projections, Mn1's d orbitals hold 5.53 electrons, and dxy + dx²−y² − (dxz + dyz)/2 − dz² is +0.02, with z along the axis of Vzz; Mn2's d orbitals hold 5.76 electrons, and dxy + dx²−y² − (dxz + dyz)/2 − dz² is 0.00, with z along the axis of Vzz. These counts move charge from anions to cations, so they compare only between sites with like neighbours, and to about 0.03 electron. A positive imbalance makes Vzz more positive, but uneven p orbitals, which aren't counted, often outweigh it.", "At Fe1, Fe2, Fe3, Si and C, a coarser mesh of k-points may change the gradient by up to a quarter, or by 0.04 × 10²¹ V/m² where it is small.", "Where the asymmetry is near 1, Vzz's sign and axis say little.", "The remaining notes are on the crystal's structure and ground state.", "The crystal's relaxation began in space group Cmc2_1 with 28 atoms in the primitive cell, and ended within 0.03 Å of the higher symmetry of space group Cmcm."]}, "run_times": {"this_property": ["r²SCAN single point with electric field gradients, 2 runs (28 atoms, spin-polarised): 2.1 min (192 k-points) and 2.3 min (360 k-points) on 16 vCPUs (Intel Xeon).", "r²SCAN single point (28 atoms, 300 k-points, spin-polarised): 2.5 min on 16 vCPUs (Intel Xeon).", "Together these used 1.9 vCPU-hours."]}}